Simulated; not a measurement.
{"series": "Adatoms on two layers of pseudomorphic Co on Rh(111)", "what_changes": "the adatom", "about": "These values are gathered from the members' own records, and the series may have further members that aren't given here. A pair of members is compared in the methods that have both. The methods disagree on it if two put it in opposite orders, each by more than any stated margin, and it's otherwise too close to tell if one is within that margin. Signs are counted likewise. A percentage is null where the mean size is within the margin. Agreement between methods doesn't show that they're right.", "quantities": [{"quantity": "barrier for hopping, in the easiest direction, in eV", "methods_and_checks": ["Plane-wave PAW in the DFT code. Sites and paths were searched on a learned potential that was corrected to each member's first method, and were converged in every semilocal one, while any hybrid's values are single points. A barrier for hopping is the highest saddle on the lowest route that was found from the adatom's lowest site to a copy of it, less that site's energy. On flat faces, mostly of metals, r²SCAN+rVV10's barriers have a median error of 26% against 87 measurements, which misses our mark of 20%. No strained, capped, alloyed or partly covered metal was among them."], "members": [{"member": "Co", "note": "Its own record lists a doubt.", "PBEsol": 0.341, "r²SCAN+rVV10": 0.295, "RPBE": 0.128}, {"member": "Cu", "note": "Its own record lists a doubt, and the adatom is only metastable on the surface.", "PBEsol": 0.08, "r²SCAN+rVV10": 0.119, "RPBE": 0.072}, {"member": "Mo", "note": "Its own record lists a doubt.", "PBEsol": 0.671, "r²SCAN+rVV10": 0.545, "RPBE": 0.582}, {"member": "Ru", "note": "Its own record lists a doubt.", "PBEsol": 0.564, "r²SCAN+rVV10": 0.355, "RPBE": 0.251}, {"member": "Rh", "note": "Its own record lists a doubt.", "PBEsol": 0.449, "r²SCAN+rVV10": 0.45, "RPBE": 0.243}], "agreement": {"margin": 0.02, "all methods": {"on_each_member's_sign": {"agree": 5, "disagree": 0}, "on_each_pair's_order": {"agree": 9, "disagree": 1}}, "r²SCAN+rVV10 against PBEsol": {"on_each_member's_sign": {"agree": 5, "disagree": 0}, "on_each_pair's_order": {"agree": 9, "disagree": 1}, "mean_difference": -0.0682, "mean_absolute_difference_as_percent_of_the_mean_size": 20.0, "mean_absolute_difference_in_changes_between_members_as_percent_of_their_mean_size": 44.3}, "RPBE against PBEsol": {"on_each_member's_sign": {"agree": 5, "disagree": 0}, "on_each_pair's_order": {"agree": 9, "disagree": 0, "too_close_to_tell": 1}, "mean_difference": -0.166, "mean_absolute_difference_as_percent_of_the_mean_size": 39.4, "mean_absolute_difference_in_changes_between_members_as_percent_of_their_mean_size": 52.2}}}, {"quantity": "barrier for exchange with a surface atom, in eV", "methods_and_checks": ["Plane-wave PAW in the DFT code. Sites and paths were searched on a learned potential that was corrected to each member's first method, and were converged in every semilocal one, while any hybrid's values are single points. In an exchange the adatom takes a surface atom's place, and that atom becomes the adatom. On flat faces, mostly of metals, r²SCAN+rVV10's barriers have a median error of 26% against 87 measurements, which misses our mark of 20%. No strained, capped, alloyed or partly covered metal was among them."], "members": [{"member": "Co", "note": "Its own record lists a doubt.", "PBEsol": 0.453, "r²SCAN+rVV10": 0.274, "RPBE": 0.485}, {"member": "Cu", "note": "Its own record lists a doubt, and the adatom is only metastable on the surface.", "PBEsol": 0.546, "r²SCAN+rVV10": 0.415, "RPBE": 0.725}, {"member": "Mo", "note": "Its own record lists a doubt.", "PBEsol": 0.571, "r²SCAN+rVV10": 0.416, "RPBE": 0.49}, {"member": "Ru", "note": "Its own record lists a doubt.", "PBEsol": 0.372, "RPBE": 0.506}, {"member": "Rh", "note": "Its own record lists a doubt.", "PBEsol": 0.508, "RPBE": 0.615}], "agreement": {"margin": 0.02, "all methods": {"on_each_member's_sign": {"agree": 5, "disagree": 0}, "on_each_pair's_order": {"agree": 5, "disagree": 3, "too_close_to_tell": 2}}, "RPBE against PBEsol": {"on_each_member's_sign": {"agree": 5, "disagree": 0}, "on_each_pair's_order": {"agree": 5, "disagree": 3, "too_close_to_tell": 2}, "mean_difference": 0.0742, "mean_absolute_difference_as_percent_of_the_mean_size": 21.8, "mean_absolute_difference_in_changes_between_members_as_percent_of_their_mean_size": 126.7}, "r²SCAN+rVV10 against PBEsol": {"on_each_member's_sign": {"agree": 3, "disagree": 0}, "on_each_pair's_order": {"agree": 2, "disagree": 0, "too_close_to_tell": 1}, "mean_difference": -0.155, "mean_absolute_difference_as_percent_of_the_mean_size": 29.6, "mean_absolute_difference_in_changes_between_members_as_percent_of_their_mean_size": 40.7}}}, {"quantity": "adsorption energy, in eV", "methods_and_checks": ["Plane-wave PAW in the DFT code. Sites and paths were searched on a learned potential that was corrected to each member's first method, and were converged in every semilocal one, while any hybrid's values are single points. An adsorption energy is from the clean slab and the free atom, and is negative where the atom binds. Against 26 measured adsorption energies of metal atoms, nearly all on metals, r²SCAN+rVV10's median error is 26% (0.53 eV; always guessing the measured median gives 15%), and it binds too strongly in 21. That misses our mark of 10%."], "members": [{"member": "Co", "note": "Its own record lists a doubt.", "PBEsol": -4.941, "r²SCAN+rVV10": -4.108, "RPBE": -3.501}, {"member": "Cu", "note": "Its own record lists a doubt, and the adatom is only metastable on the surface.", "PBEsol": -3.373, "r²SCAN+rVV10": -3.431, "RPBE": -2.523}, {"member": "Mo", "note": "Its own record lists a doubt.", "PBEsol": -5.78, "r²SCAN+rVV10": -3.814, "RPBE": -3.938}, {"member": "Ru", "note": "Its own record lists a doubt.", "PBEsol": -6.096, "r²SCAN+rVV10": -5.386, "RPBE": -4.478}, {"member": "Rh", "note": "Its own record lists a doubt.", "PBEsol": -5.922, "r²SCAN+rVV10": -5.321, "RPBE": -4.416}], "agreement": {"margin": 0.02, "all methods": {"on_each_member's_sign": {"agree": 5, "disagree": 0}, "on_each_pair's_order": {"agree": 9, "disagree": 1}}, "r²SCAN+rVV10 against PBEsol": {"on_each_member's_sign": {"agree": 5, "disagree": 0}, "on_each_pair's_order": {"agree": 9, "disagree": 1}, "mean_difference": 0.81, "mean_absolute_difference_as_percent_of_the_mean_size": 16.0, "mean_absolute_difference_in_changes_between_members_as_percent_of_their_mean_size": 66.6}, "RPBE against PBEsol": {"on_each_member's_sign": {"agree": 5, "disagree": 0}, "on_each_pair's_order": {"agree": 10, "disagree": 0}, "mean_difference": 1.45, "mean_absolute_difference_as_percent_of_the_mean_size": 27.8, "mean_absolute_difference_in_changes_between_members_as_percent_of_their_mean_size": 33.6}}}]}